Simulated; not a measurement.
{"formula": "InAlAs2", "space_group": "R3m", "property": "a calculation that gave no result", "of": {"calculation": "a switching path"}, "method": {"name": "a switching path, for the crystal as relaxed in r²SCAN+rVV10", "program": "The DFT code for the ground state"}, "caution": "The crystal's structure or ground state is in some doubt; see the notes after the results.", "structure": {"cell": {"a": 4.149, "c": 20.368}, "sites": [["In", "3a", 0, 0, 0], ["Al", "3a", 0, 0, 0.4989], ["As", "3a", 0, 0, 0.1293], ["As", "3a", 0, 0, 0.6186]], "relaxed_in": "r²SCAN+rVV10", "starting_structure": "a guess, made by putting other elements into another crystal's structure, and relaxing or resizing it with learned potentials"}, "ground_state": {"method": "r²SCAN+rVV10", "program": "dft", "energy_above_hull_meV_per_atom": 25, "magnetic_order": "none"}, "notes_on_the_results": {"notes": ["The polarisation would be the change from a reference, a non-polar structure halfway to the reversed crystal, and each one that DFT was given couldn't be relaxed, or changed too far as it relaxed. The search found only far references, which take a large shear, or a shift of over 1.2 Å for some atom or 0.56 Å as a root mean square. A real crystal may well not switch by so long a route.", "The remaining notes are on the crystal's structure and ground state.", "The crystal lies 25 meV per atom above another structure of this formula, one from Alexandria in space group I-42d.", "At its size, the gap in r²SCAN+rVV10 is typically 20 to 40% too narrow, by our tests, and can be under half the real one."]}, "run_times": {"this_calculation": ["The learned potential PET-OMat, screening of polarisation-switching paths (4 atoms, 2 paths): 12 s on 4 vCPUs (Intel Xeon).", "r²SCAN+rVV10 relaxation, 2 runs (4 atoms, 98 k-points): 16 s (15 steps) and 18 s (21 steps) on 4 vCPUs (AMD EPYC).", "r²SCAN+rVV10 relaxation, 4 runs (4 atoms): from 8 s (500 k-points, 5 steps) to 26 s (2,601 k-points, 6 steps) on 16 vCPUs (AMD EPYC), summing to 53 s.", "Together these used 17 vCPU-minutes."]}}